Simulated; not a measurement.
{"material": "In(101) on CaZrO₃(001) (orthorhombic perovskite structure)", "family": "metal films on oxides and halides", "design": {"metal": "In(101)", "substrate": "CaZrO3(001)"}, "interface": "In(101) on CaZrO₃(001) (orthorhombic perovskite structure)", "metal_structure": "body-centred tetragonal", "model": "A clean film on a clean face, at 0 K. It is strained to a common cell with at least six of its atoms to a layer, and never to a smaller one or a multiple of that, even where the two lattices match, so it usually meets the face at many different sites. The work of adhesion is the work to part them, or twice the metal's surface energy if that is less. The contact angle follows from it by the Young–Dupré equation.", "method": "r²SCAN+rVV10 with PAW at 450 eV, in the DFT code. The learned potential PET-MAD searched for the face's reconstruction and the film's placing, and DFT relaxed the lowest that it found, with the ceramic's lower half held and the film's outer layers rigid. There is no dipole correction. Each material's crystal and surface energy, and an insulator's band edges, were calculated once beforehand, and aren't among this design's timed runs.", "check_against_measurements": {"summary": "The work of adhesion was compared with published wetting, mostly read at second hand (Harding 1970, Ogino 1973, Li 1992, Gladkikh 2015, and others). Nearly all is of liquid drops, whose works were divided by 0.78, the median ratio of the liquids' measured tensions to the calculated surface energies. On 46 pairs, changes were 0.73 J/m² off, against 0.84 for predicting none, but changes of substrate alone were no better than predicting none, and Fe, Co and Ni on silica came out about 1 J/m² too low. So the least change is supported only for a change of metal. A single contact angle, fitted to all pairs, does better, at 0.60. Pairs that reacted in the laboratory were left out, though some are allowed here, such as Ti on MgO. The angle was not scored, and the height and the barrier are unchecked. Three pairs that were found later, on Y₂O₃ and BaTiO₃, were missed by 0.4 to 0.6 J/m², and leave those figures nearly as they are. Only 16 of the listed crystals were compared, so the rest are unchecked, as are films of Sb, Bi and compounds.", "properties": {"work of adhesion": {"bar": "missed, with an error in a change of 0.73 J/m² where at most 0.45 was allowed, and 73% of signs right where 80% were needed", "least_change_taken_as_resolved": "0.8 J/m²"}}, "failed": {"a work of adhesion's change between two substrates": "an error in a change of 0.68 J/m², against a bar of 0.45 and 0.60 for predicting no change"}}, "work_of_adhesion_J_per_m2": 0.73, "work_to_part_J_per_m2": 0.73, "work_to_part_before_sides_relax_J_per_m2": 0.95, "work_to_part_by_PET_MAD_J_per_m2": 0.4, "given_back_as_sides_relax_J_per_m2": {"film": 0.06, "ceramic": 0.16}, "contact_angle_degrees": 66, "metal_surface_energy_J_per_m2": 0.52, "ceramic_surface_energy_mean_of_both_faces_J_per_m2": 1.5, "first_layer_above_highest_ceramic_atom_angstrom": 2.33, "first_layer_to_nearest_ceramic_atom": {"In–O": {"least_angstrom": 2.28, "mean_angstrom": 2.98, "film_atoms": 10, "film_atoms_near_the_least": 4, "near_means_within_angstrom": 0.35}, "In–Ca": {"least_angstrom": 3.51, "mean_angstrom": 3.57, "film_atoms": 10, "film_atoms_near_the_least": 10, "near_means_within_angstrom": 0.35}, "In–Zr": {"least_angstrom": 3.56, "mean_angstrom": 3.78, "film_atoms": 10, "film_atoms_near_the_least": 9, "near_means_within_angstrom": 0.35}}, "in_the_top_angstrom_of_a_cell_of_the_bare_face": "4 O, 2 Ca and 2 Zr", "area_angstrom2": 92.0, "film_principal_strains": [-0.0099, -0.022], "angle_as_laid_between_film_shortest_in_plane_bond_and_face_shortest_repeat_degrees": 90.0, "k_mesh": [5, 2, 1], "electron_barrier_with_HSE06_edges_eV": 1.61, "ceramic_HSE06_gap_on_its_mesh_eV": 5.66, "barrier_range_over_the_middle_atoms_eV": 0.47, "barrier_definition": "The bulk's HSE06 conduction edge, lined up on the electrostatic potential at the slab's middle atoms, less the slab's r²SCAN+rVV10 Fermi level. The range is the span of those atoms' line-ups. That span is between single sites of a thin, relaxed slab, and isn't the mean's error. In 173 test designs the innermost atoms alone moved the mean by at most about 0.25 eV.", "bulk_HSE06_and_r2SCAN_edges_seconds_on_16_CPUs": 69, "crystals": ["CaZrO₃ is indexed in Pnma, with a = 5.755 Å, b = 7.991 Å, c = 5.565 Å, as DFT relaxed it. It started from the Crystallography Open Database's entry 1532747, which PET-MAD relaxed first."], "structure_relaxed_by_PET_MAD": {"cell_angstrom": [[5.755, 0.0, 0.0], [0.0, 15.982, 0.0], [0.0, 0.0, 31.869]], "elements": ["O", "O", "O", "O", "O", "O", "Ca", "Ca", "Zr", "Zr", "Zr", "Zr", "Ca", "Ca", "O", "O", "O", "O", "O", "O", "O", "O", "O", "O", "O", "O", "Ca", "Ca", "Zr", "Zr", "Zr", "Zr", "Ca", "Ca", "O", "O", "O", "O", "O", "O", "O", "O", "O", "O", "O", "O", "Ca", "Ca", "Zr", "Zr", "Zr", "Zr", "Ca", "Ca", "O", "O", "O", "O", "O", "O", "O", "O", "O", "O", "O", "O", "Ca", "Ca", "Zr", "Zr", "Zr", "Zr", "Ca", "Ca", "O", "O", "O", "O", "O", "O", "In", "In", "In", "In", "In", "In", "In", "In", "In", "In", "In", "In", "In", "In", "In", "In", "In", "In", "In", "In", "In", "In", "In", "In", "In", "In", "In", "In", "In", "In", "In", "In", "In", "In", "In", "In", "In", "In", "In", "In"], "positions_angstrom": [[4.909, 3.932, 5.5], [4.909, 11.922, 5.5], [4.909, 0.064, 5.5], [4.909, 8.054, 5.5], [2.657, 5.993, 5.687], [2.657, 13.984, 5.687], [0.242, 1.998, 6.229], [0.242, 9.988, 6.229], [3.162, 15.909, 6.335], [3.162, 7.918, 6.335], [3.162, 4.067, 6.335], [3.162, 12.058, 6.335], [0.3, 5.993, 6.01], [0.3, 13.984, 6.01], [2.628, 1.997, 6.313], [2.628, 9.988, 6.313], [1.221, 4.354, 7.431], [1.221, 12.345, 7.431], [1.222, 7.632, 7.431], [1.222, 15.623, 7.431], [3.927, 4.357, 8.133], [3.927, 12.348, 8.133], [3.927, 7.628, 8.133], [3.927, 15.619, 8.133], [5.479, 1.998, 8.465], [5.479, 9.988, 8.465], [2.573, 5.993, 9.084], [2.573, 13.983, 9.084], [0.063, 0.003, 9.065], [0.063, 7.994, 9.065], [0.062, 3.992, 9.065], [0.062, 11.983, 9.065], [3.201, 1.997, 9.221], [3.201, 9.988, 9.221], [0.223, 5.993, 9.666], [0.223, 13.984, 9.666], [1.729, 3.535, 10.206], [1.729, 11.525, 10.206], [1.729, 0.461, 10.206], [1.729, 8.452, 10.206], [4.594, 3.516, 10.801], [4.596, 11.532, 10.831], [4.591, 0.46, 10.828], [4.594, 8.471, 10.802], [3.114, 5.994, 11.339], [3.11, 13.984, 11.378], [0.293, 2.002, 11.827], [0.293, 9.985, 11.831], [2.923, 0.016, 11.942], [2.923, 8.002, 11.907], [2.922, 3.983, 11.908], [2.924, 11.969, 11.942], [5.458, 5.99, 11.891], [5.471, 13.972, 11.886], [2.599, 2.006, 12.526], [2.602, 9.98, 12.527], [1.053, 4.399, 12.898], [1.014, 12.324, 12.864], [1.048, 7.594, 12.894], [1.006, 15.642, 12.856], [4.057, 4.346, 13.59], [3.98, 12.305, 13.7], [4.051, 7.646, 13.597], [3.964, 15.669, 13.712], [5.528, 2.026, 14.307], [5.531, 9.96, 14.318], [3.112, 5.99, 14.921], [3.133, 13.974, 15.136], [0.182, 15.952, 14.611], [0.178, 7.932, 14.641], [0.178, 4.052, 14.642], [0.188, 12.015, 14.623], [3.158, 2.041, 14.756], [3.16, 9.943, 14.758], [5.492, 5.992, 15.276], [5.682, 13.985, 15.123], [1.962, 3.964, 15.552], [1.899, 11.715, 15.613], [1.878, 0.29, 15.621], [1.962, 8.018, 15.552], [4.884, 18.748, 17.826], [7.441, 16.932, 17.785], [5.063, 21.98, 17.866], [7.826, 20.201, 17.798], [4.906, 25.216, 17.82], [7.835, 23.768, 17.79], [4.531, 28.378, 18.04], [7.479, 27.05, 17.799], [4.499, 15.589, 18.072], [7.256, 29.984, 18.563], [2.581, 17.174, 20.838], [5.564, 15.616, 20.966], [2.351, 20.355, 20.893], [5.315, 18.788, 20.803], [2.313, 23.524, 20.874], [5.182, 21.947, 20.93], [2.507, 26.7, 20.892], [5.248, 25.104, 20.801], [2.822, 29.93, 21.157], [5.523, 28.27, 20.934], [4.913, 17.168, 23.67], [7.79, 15.57, 23.67], [4.913, 20.364, 23.67], [7.79, 18.766, 23.67], [4.913, 23.561, 23.67], [7.79, 21.962, 23.67], [4.913, 26.757, 23.67], [7.79, 25.159, 23.67], [4.913, 29.953, 23.67], [7.79, 28.355, 23.67], [3.767, 18.766, 26.369], [6.645, 17.168, 26.369], [3.767, 21.962, 26.369], [6.645, 20.364, 26.369], [3.767, 25.159, 26.369], [6.645, 23.561, 26.369], [3.767, 28.355, 26.369], [6.645, 26.757, 26.369], [3.767, 15.57, 26.369], [6.645, 29.953, 26.369]]}, "structure_relaxed_by_DFT": {"cell_angstrom": [[5.755, 0.0, 0.0], [0.0, 15.982, 0.0], [0.0, 0.0, 31.869]], "elements": ["O", "O", "O", "O", "O", "O", "Ca", "Ca", "Zr", "Zr", "Zr", "Zr", "Ca", "Ca", "O", "O", "O", "O", "O", "O", "O", "O", "O", "O", "O", "O", "Ca", "Ca", "Zr", "Zr", "Zr", "Zr", "Ca", "Ca", "O", "O", "O", "O", "O", "O", "O", "O", "O", "O", "O", "O", "Ca", "Ca", "Zr", "Zr", "Zr", "Zr", "Ca", "Ca", "O", "O", "O", "O", "O", "O", "O", "O", "O", "O", "O", "O", "Ca", "Ca", "Zr", "Zr", "Zr", "Zr", "Ca", "Ca", "O", "O", "O", "O", "O", "O", "In", "In", "In", "In", "In", "In", "In", "In", "In", "In", "In", "In", "In", "In", "In", "In", "In", "In", "In", "In", "In", "In", "In", "In", "In", "In", "In", "In", "In", "In", "In", "In", "In", "In", "In", "In", "In", "In", "In", "In"], "positions_angstrom": [[4.909, 3.932, 5.5], [4.909, 11.922, 5.5], [4.909, 0.064, 5.5], [4.909, 8.054, 5.5], [2.657, 5.993, 5.687], [2.657, 13.984, 5.687], [0.242, 1.998, 6.229], [0.242, 9.988, 6.229], [3.162, 15.909, 6.335], [3.162, 7.918, 6.335], [3.162, 4.067, 6.335], [3.162, 12.058, 6.335], [0.3, 5.993, 6.01], [0.3, 13.984, 6.01], [2.628, 1.997, 6.313], [2.628, 9.988, 6.313], [1.221, 4.354, 7.431], [1.221, 12.345, 7.431], [1.222, 7.632, 7.431], [1.222, 15.623, 7.431], [3.927, 4.357, 8.133], [3.927, 12.348, 8.133], [3.927, 7.628, 8.133], [3.927, 15.619, 8.133], [5.479, 1.998, 8.465], [5.479, 9.988, 8.465], [2.573, 5.993, 9.084], [2.573, 13.983, 9.084], [0.063, 0.003, 9.065], [0.063, 7.994, 9.065], [0.062, 3.992, 9.065], [0.062, 11.983, 9.065], [3.201, 1.997, 9.221], [3.201, 9.988, 9.221], [0.223, 5.993, 9.666], [0.223, 13.984, 9.666], [1.729, 3.535, 10.206], [1.729, 11.525, 10.206], [1.729, 0.461, 10.206], [1.729, 8.452, 10.206], [4.598, 3.511, 10.776], [4.599, 11.52, 10.8], [4.6, 0.465, 10.8], [4.598, 8.475, 10.776], [3.125, 5.993, 11.316], [3.123, 13.984, 11.35], [0.304, 1.999, 11.823], [0.304, 9.987, 11.823], [2.931, 0.01, 11.934], [2.926, 7.997, 11.9], [2.926, 3.99, 11.9], [2.931, 11.977, 11.934], [5.45, 5.993, 11.897], [5.461, 13.985, 11.905], [2.617, 2.006, 12.505], [2.616, 9.98, 12.506], [1.061, 4.395, 12.856], [1.036, 12.343, 12.844], [1.061, 7.591, 12.857], [1.038, 15.624, 12.845], [4.071, 4.352, 13.57], [4.006, 12.315, 13.662], [4.071, 7.633, 13.569], [4.008, 15.652, 13.66], [5.558, 2.018, 14.269], [5.557, 9.967, 14.271], [3.145, 5.993, 14.93], [3.185, 13.985, 15.118], [0.223, 15.952, 14.603], [0.209, 7.94, 14.607], [0.209, 4.046, 14.607], [0.222, 12.016, 14.602], [3.189, 2.043, 14.719], [3.188, 9.944, 14.72], [5.529, 5.993, 15.251], [5.67, 13.984, 15.127], [1.994, 3.963, 15.5], [1.933, 11.717, 15.576], [1.937, 0.267, 15.574], [1.994, 8.024, 15.501], [4.913, 18.712, 17.743], [7.571, 16.949, 17.762], [5.133, 21.979, 17.87], [7.861, 20.148, 17.764], [4.913, 25.244, 17.752], [7.862, 23.801, 17.765], [4.599, 28.367, 18.076], [7.572, 27.0, 17.766], [4.602, 15.59, 18.079], [7.321, 29.966, 18.468], [2.403, 17.222, 20.885], [5.408, 15.637, 20.946], [2.309, 20.372, 20.857], [5.214, 18.793, 20.689], [2.308, 23.528, 20.854], [5.175, 21.946, 20.93], [2.398, 26.681, 20.892], [5.212, 25.096, 20.698], [2.67, 29.941, 21.14], [5.399, 28.255, 20.938], [4.929, 17.169, 23.708], [7.806, 15.571, 23.708], [4.929, 20.365, 23.708], [7.806, 18.767, 23.708], [4.929, 23.561, 23.708], [7.806, 21.963, 23.708], [4.929, 26.758, 23.708], [7.806, 25.16, 23.708], [4.929, 29.954, 23.708], [7.806, 28.356, 23.708], [3.783, 18.767, 26.408], [6.661, 17.169, 26.408], [3.783, 21.963, 26.408], [6.661, 20.365, 26.408], [3.783, 25.16, 26.408], [6.661, 23.562, 26.408], [3.783, 28.356, 26.408], [6.661, 26.758, 26.408], [3.783, 15.571, 26.408], [6.661, 29.954, 26.408]]}, "run_times": ["search of a film's placings with PET-MAD (120 atoms): 77 s on 16 vCPUs (AMD EPYC).", "r²SCAN+rVV10 relaxation of a slab, 5 runs (40 to 120 atoms): 68 to 432 s each on 16 vCPUs (AMD EPYC, Intel Xeon).", "r²SCAN+rVV10 levels of a slab (120 atoms): 90 s on 16 vCPUs (AMD EPYC)."]}